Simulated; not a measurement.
{"series": "C on In in InN", "what_changes": "the dopant's concentration, and with it the shape of its ordered array", "about": "These values are gathered from the members' own records, and the series may have further members that aren't given here. A pair of members is compared in the methods that have both. The methods disagree on it if two put it in opposite orders, each by more than any stated margin, and it's otherwise too close to tell if one is within that margin. Signs are counted likewise. A percentage is null where the mean size is within the margin. Agreement between methods doesn't show that they're right.", "quantities": [{"quantity": "free electrons for each dopant, with holes negative", "methods_and_checks": ["Plane-wave PAW calculations in VASP 6.6.1 (our patched build) of ordered supercells with the undoped lattice, on r²SCAN's structures (with rVV10 in a layered host), with no spin–orbit coupling. Our own script unfolds their bands onto the host's."], "members": [{"member": "1.39% of the In sites (4.5×10²⁰ cm⁻³)", "note": "It lowers its site's symmetry to the point group m. In r²SCAN a band edge isn't well defined.", "r²SCAN": 1.0, "TASK": 1.0, "LAK": 1.0}, {"member": "2.78% of the In sites (8.9×10²⁰ cm⁻³)", "note": "It lowers its site's symmetry to the point group m. In r²SCAN and TASK a band edge isn't well defined.", "HSE06": 1.0, "r²SCAN": 1.0, "TASK": 1.0, "LAK": 1.0}, {"member": "6.25% of the In sites (2.0×10²¹ cm⁻³)", "note": "It lowers its site's symmetry to the point group m. Here the host is distorted throughout the cell, which changes its bands too. In HSE06 its carriers are neither clearly free nor clearly bound. In r²SCAN, TASK and LAK its effect on the Fermi level is uncertain. In HSE06 and r²SCAN a band edge isn't well defined. In r²SCAN, TASK and LAK it mixes so much with the band that its mass is rough.", "r²SCAN": 1.0, "TASK": 1.0, "LAK": 1.0}], "agreement": {"margin": 0.15, "all methods": {"on_each_member's_sign": {"agree": 3, "disagree": 0}, "on_each_pair's_order": {"agree": 0, "disagree": 0, "too_close_to_tell": 3}}, "TASK against r²SCAN": {"on_each_member's_sign": {"agree": 3, "disagree": 0}, "on_each_pair's_order": {"agree": 0, "disagree": 0, "too_close_to_tell": 3}, "mean_difference": 0.0, "mean_absolute_difference_as_percent_of_the_mean_size": 0.0, "mean_absolute_difference_in_changes_between_members_as_percent_of_their_mean_size": null}, "LAK against r²SCAN": {"on_each_member's_sign": {"agree": 3, "disagree": 0}, "on_each_pair's_order": {"agree": 0, "disagree": 0, "too_close_to_tell": 3}, "mean_difference": 0.0, "mean_absolute_difference_as_percent_of_the_mean_size": 0.0, "mean_absolute_difference_in_changes_between_members_as_percent_of_their_mean_size": null}}}, {"quantity": "the change in the gap between the host's band edges, at the undoped lattice, in eV", "methods_and_checks": ["Plane-wave PAW calculations in VASP 6.6.1 (our patched build) of ordered supercells with the undoped lattice, on r²SCAN's structures (with rVV10 in a layered host), with no spin–orbit coupling. Our own script unfolds their bands onto the host's. None of these functionals has the carriers' dynamical screening, which narrows a real doped crystal's gap, and only the hybrid has part of their exchange. The gap's narrowing by carriers missed our check: for Si in β-Ga₂O₃ and Zn in GaAs, HSE06 gave only about 12% of that inferred from measurements, and the meta-GGAs about 5%. For 11 isovalent dopants in tetrahedral hosts and In₂O₃, HSE06's change of gap, with the lattice free, always had the measured sign, and a median error of 0.02 eV, or 18% (15 to 34% in the meta-GGAs). It missed our check on the differences between one host's dopants. The array's shape matters. For 147 dopants in two shapes of cell, scaled to one concentration, r²SCAN's change of gap differed by a median of 0.012 eV (28% of it), and for one in ten by over 0.04 eV, or more than its own size. The edges are the host's own, at Γ and at Γ, and each is the mean of any states that the dopant splits, at one k-point of the cell. Its own states, a split-off one or another valley may lie further into the gap."], "members": [{"member": "1.39% of the In sites (4.5×10²⁰ cm⁻³)", "note": "It lowers its site's symmetry to the point group m. In r²SCAN a band edge isn't well defined.", "TASK": -0.012, "LAK": -0.051}, {"member": "2.78% of the In sites (8.9×10²⁰ cm⁻³)", "note": "It lowers its site's symmetry to the point group m. In r²SCAN and TASK a band edge isn't well defined.", "HSE06": -0.059, "LAK": -0.108}, {"member": "6.25% of the In sites (2.0×10²¹ cm⁻³)", "note": "It lowers its site's symmetry to the point group m. Here the host is distorted throughout the cell, which changes its bands too. In HSE06 its carriers are neither clearly free nor clearly bound. In r²SCAN, TASK and LAK its effect on the Fermi level is uncertain. In HSE06 and r²SCAN a band edge isn't well defined. In r²SCAN, TASK and LAK it mixes so much with the band that its mass is rough.", "TASK": -0.146, "LAK": -0.126}], "agreement": {"margin": 0.01, "all methods": {"on_each_member's_sign": {"agree": 3, "disagree": 0}, "on_each_pair's_order": {"agree": 1, "disagree": 0}}, "TASK against LAK": {"on_each_member's_sign": {"agree": 2, "disagree": 0}, "on_each_pair's_order": {"agree": 1, "disagree": 0}, "mean_difference": 0.0095, "mean_absolute_difference_as_percent_of_the_mean_size": 33.3, "mean_absolute_difference_in_changes_between_members_as_percent_of_their_mean_size": 78.7}}}, {"quantity": "the Fermi level's depth into the conduction band, in eV", "methods_and_checks": ["Plane-wave PAW calculations in VASP 6.6.1 (our patched build) of ordered supercells with the undoped lattice, on r²SCAN's structures (with rVV10 in a layered host), with no spin–orbit coupling. Our own script unfolds their bands onto the host's. The rise of the absorption edge, or of the Fermi level over the valence edge, missed our check: for 10 donors in oxides and GaN, HSE06's was always above the measured one, by a median of 0.24 eV, or 82%, and the meta-GGAs' by 0.23 to 0.29 eV. It had the right order in 39 of the 41 pairs of one lab's samples that differ by over 0.05 eV. Between two shapes of cell, for 120 donors and acceptors in r²SCAN, the dopant's effect on the Fermi level differed by a median of 0.006 eV (2% of its depth), and for one in ten by over 0.04 eV (9%). Its effect on the mass differed by under 4% of the mass for nine in ten."], "members": [{"member": "1.39% of the In sites (4.5×10²⁰ cm⁻³)", "note": "It lowers its site's symmetry to the point group m. In r²SCAN a band edge isn't well defined.", "TASK": 1.138, "LAK": 1.187}, {"member": "2.78% of the In sites (8.9×10²⁰ cm⁻³)", "note": "It lowers its site's symmetry to the point group m. In r²SCAN and TASK a band edge isn't well defined.", "HSE06": 1.414, "LAK": 1.434}, {"member": "6.25% of the In sites (2.0×10²¹ cm⁻³)", "note": "It lowers its site's symmetry to the point group m. Here the host is distorted throughout the cell, which changes its bands too. In HSE06 its carriers are neither clearly free nor clearly bound. In r²SCAN, TASK and LAK its effect on the Fermi level is uncertain. In HSE06 and r²SCAN a band edge isn't well defined. In r²SCAN, TASK and LAK it mixes so much with the band that its mass is rough.", "TASK": 1.751, "LAK": 1.737}], "agreement": {"margin": 0.03, "all methods": {"on_each_member's_sign": {"agree": 3, "disagree": 0}, "on_each_pair's_order": {"agree": 1, "disagree": 0}}, "TASK against LAK": {"on_each_member's_sign": {"agree": 2, "disagree": 0}, "on_each_pair's_order": {"agree": 1, "disagree": 0}, "mean_difference": -0.0175, "mean_absolute_difference_as_percent_of_the_mean_size": 2.2, "mean_absolute_difference_in_changes_between_members_as_percent_of_their_mean_size": 11.5}}}, {"quantity": "the electrons' optical mass, in free electron masses", "methods_and_checks": ["Plane-wave PAW calculations in VASP 6.6.1 (our patched build) of ordered supercells with the undoped lattice, on r²SCAN's structures (with rVV10 in a layered host), with no spin–orbit coupling. Our own script unfolds their bands onto the host's. The masses missed our check against measured plasma energies: for 10 pairs of host and dopant, HSE06's median error was 32%, and the meta-GGAs' 19 to 34%. In HSE06, Mo in In₂O₃ got no mass, and counts as a miss. P in Ge was within 1%, Sn in In₂O₃ about 10% too light, C in GaAs 45% too heavy, and Nb in SrTiO₃ 65% too light. Two labs' masses for Al in ZnO themselves differ by a factor of 1.8. Between two shapes of cell, for 120 donors and acceptors in r²SCAN, the dopant's effect on the Fermi level differed by a median of 0.006 eV (2% of its depth), and for one in ten by over 0.04 eV (9%). Its effect on the mass differed by under 4% of the mass for nine in ten."], "members": [{"member": "1.39% of the In sites (4.5×10²⁰ cm⁻³)", "note": "It lowers its site's symmetry to the point group m. In r²SCAN a band edge isn't well defined.", "r²SCAN": 0.344, "TASK": 0.317, "LAK": 0.336}, {"member": "2.78% of the In sites (8.9×10²⁰ cm⁻³)", "note": "It lowers its site's symmetry to the point group m. In r²SCAN and TASK a band edge isn't well defined.", "HSE06": 0.427, "r²SCAN": 0.487, "TASK": 0.447, "LAK": 0.472}, {"member": "6.25% of the In sites (2.0×10²¹ cm⁻³)", "note": "It lowers its site's symmetry to the point group m. Here the host is distorted throughout the cell, which changes its bands too. In HSE06 its carriers are neither clearly free nor clearly bound. In r²SCAN, TASK and LAK its effect on the Fermi level is uncertain. In HSE06 and r²SCAN a band edge isn't well defined. In r²SCAN, TASK and LAK it mixes so much with the band that its mass is rough.", "r²SCAN": 0.673, "TASK": 0.63, "LAK": 0.65}], "agreement": {"margin": 0.05, "all methods": {"on_each_member's_sign": {"agree": 3, "disagree": 0}, "on_each_pair's_order": {"agree": 3, "disagree": 0}}, "TASK against r²SCAN": {"on_each_member's_sign": {"agree": 3, "disagree": 0}, "on_each_pair's_order": {"agree": 3, "disagree": 0}, "mean_difference": -0.0367, "mean_absolute_difference_as_percent_of_the_mean_size": 7.3, "mean_absolute_difference_in_changes_between_members_as_percent_of_their_mean_size": 4.9}, "LAK against r²SCAN": {"on_each_member's_sign": {"agree": 3, "disagree": 0}, "on_each_pair's_order": {"agree": 3, "disagree": 0}, "mean_difference": -0.0153, "mean_absolute_difference_as_percent_of_the_mean_size": 3.1, "mean_absolute_difference_in_changes_between_members_as_percent_of_their_mean_size": 4.6}}}, {"quantity": "the electrons' optical mass over that of the undoped host's rigid bands with as many, less one, in %", "methods_and_checks": ["Plane-wave PAW calculations in VASP 6.6.1 (our patched build) of ordered supercells with the undoped lattice, on r²SCAN's structures (with rVV10 in a layered host), with no spin–orbit coupling. Our own script unfolds their bands onto the host's. Between two shapes of cell, for 120 donors and acceptors in r²SCAN, the dopant's effect on the Fermi level differed by a median of 0.006 eV (2% of its depth), and for one in ten by over 0.04 eV (9%). Its effect on the mass differed by under 4% of the mass for nine in ten."], "members": [{"member": "1.39% of the In sites (4.5×10²⁰ cm⁻³)", "note": "It lowers its site's symmetry to the point group m. In r²SCAN a band edge isn't well defined.", "r²SCAN": 3.0, "TASK": 3.0, "LAK": 3.0}, {"member": "2.78% of the In sites (8.9×10²⁰ cm⁻³)", "note": "It lowers its site's symmetry to the point group m. In r²SCAN and TASK a band edge isn't well defined.", "HSE06": 11.0, "r²SCAN": 14.0, "TASK": 15.0, "LAK": 14.0}, {"member": "6.25% of the In sites (2.0×10²¹ cm⁻³)", "note": "It lowers its site's symmetry to the point group m. Here the host is distorted throughout the cell, which changes its bands too. In HSE06 its carriers are neither clearly free nor clearly bound. In r²SCAN, TASK and LAK its effect on the Fermi level is uncertain. In HSE06 and r²SCAN a band edge isn't well defined. In r²SCAN, TASK and LAK it mixes so much with the band that its mass is rough.", "r²SCAN": 17.0, "TASK": 20.0, "LAK": 17.0}], "agreement": {"margin": 8.0, "all methods": {"on_each_member's_sign": {"agree": 2, "disagree": 0, "too_close_to_tell": 1}, "on_each_pair's_order": {"agree": 2, "disagree": 0, "too_close_to_tell": 1}}, "TASK against r²SCAN": {"on_each_member's_sign": {"agree": 2, "disagree": 0, "too_close_to_tell": 1}, "on_each_pair's_order": {"agree": 2, "disagree": 0, "too_close_to_tell": 1}, "mean_difference": 1.33, "mean_absolute_difference_as_percent_of_the_mean_size": 11.8, "mean_absolute_difference_in_changes_between_members_as_percent_of_their_mean_size": 21.4}, "LAK against r²SCAN": {"on_each_member's_sign": {"agree": 2, "disagree": 0, "too_close_to_tell": 1}, "on_each_pair's_order": {"agree": 2, "disagree": 0, "too_close_to_tell": 1}, "mean_difference": 0.0, "mean_absolute_difference_as_percent_of_the_mean_size": 0.0, "mean_absolute_difference_in_changes_between_members_as_percent_of_their_mean_size": 0.0}}}, {"quantity": "the rise of the vertical absorption edge with electrons, at the undoped lattice, in eV", "methods_and_checks": ["Plane-wave PAW calculations in VASP 6.6.1 (our patched build) of ordered supercells with the undoped lattice, on r²SCAN's structures (with rVV10 in a layered host), with no spin–orbit coupling. Our own script unfolds their bands onto the host's. None of these functionals has the carriers' dynamical screening, which narrows a real doped crystal's gap, and only the hybrid has part of their exchange. The rise of the absorption edge, or of the Fermi level over the valence edge, missed our check: for 10 donors in oxides and GaN, HSE06's was always above the measured one, by a median of 0.24 eV, or 82%, and the meta-GGAs' by 0.23 to 0.29 eV. It had the right order in 39 of the 41 pairs of one lab's samples that differ by over 0.05 eV."], "members": [{"member": "1.39% of the In sites (4.5×10²⁰ cm⁻³)", "note": "It lowers its site's symmetry to the point group m. In r²SCAN a band edge isn't well defined.", "r²SCAN": 1.326, "TASK": 1.229, "LAK": 1.233}, {"member": "2.78% of the In sites (8.9×10²⁰ cm⁻³)", "note": "It lowers its site's symmetry to the point group m. In r²SCAN and TASK a band edge isn't well defined.", "HSE06": 1.522, "r²SCAN": 1.571, "TASK": 1.476, "LAK": 1.478}, {"member": "6.25% of the In sites (2.0×10²¹ cm⁻³)", "note": "It lowers its site's symmetry to the point group m. Here the host is distorted throughout the cell, which changes its bands too. In HSE06 its carriers are neither clearly free nor clearly bound. In r²SCAN, TASK and LAK its effect on the Fermi level is uncertain. In HSE06 and r²SCAN a band edge isn't well defined. In r²SCAN, TASK and LAK it mixes so much with the band that its mass is rough.", "r²SCAN": 1.948, "TASK": 1.877, "LAK": 1.87}], "agreement": {"margin": 0.03, "all methods": {"on_each_member's_sign": {"agree": 3, "disagree": 0}, "on_each_pair's_order": {"agree": 3, "disagree": 0}}, "TASK against r²SCAN": {"on_each_member's_sign": {"agree": 3, "disagree": 0}, "on_each_pair's_order": {"agree": 3, "disagree": 0}, "mean_difference": -0.0877, "mean_absolute_difference_as_percent_of_the_mean_size": 5.4, "mean_absolute_difference_in_changes_between_members_as_percent_of_their_mean_size": 4.2}, "LAK against r²SCAN": {"on_each_member's_sign": {"agree": 3, "disagree": 0}, "on_each_pair's_order": {"agree": 3, "disagree": 0}, "mean_difference": -0.088, "mean_absolute_difference_as_percent_of_the_mean_size": 5.4, "mean_absolute_difference_in_changes_between_members_as_percent_of_their_mean_size": 2.4}}}, {"quantity": "the lattice's mean linear strain over the dopants' density, in Å³", "methods_and_checks": ["r²SCAN in VASP 6.6.1 (our patched build): the stress of an ordered supercell, relaxed at the undoped lattice, over the host's stiffness. Against measured lattices, for 17 dopants in Si, Ge, diamond, GaAs, GaSb and two oxides, the median error in the strain over the dopants' density was 0.25 Å³, or 9%, with every sign right, which passed our check. In those oxides, Nb's in SrTiO₃ was 1% too large, and Sn's in In₂O₃ 37% too small. It has no layered host."], "members": [{"member": "1.39% of the In sites (4.5×10²⁰ cm⁻³)", "note": "It lowers its site's symmetry to the point group m. In r²SCAN a band edge isn't well defined.", "r²SCAN": -3.97}, {"member": "2.78% of the In sites (8.9×10²⁰ cm⁻³)", "note": "It lowers its site's symmetry to the point group m. In r²SCAN and TASK a band edge isn't well defined.", "r²SCAN": -3.86}, {"member": "6.25% of the In sites (2.0×10²¹ cm⁻³)", "note": "It lowers its site's symmetry to the point group m. Here the host is distorted throughout the cell, which changes its bands too. In HSE06 its carriers are neither clearly free nor clearly bound. In r²SCAN, TASK and LAK its effect on the Fermi level is uncertain. In HSE06 and r²SCAN a band edge isn't well defined. In r²SCAN, TASK and LAK it mixes so much with the band that its mass is rough.", "r²SCAN": -4.45}]}]}